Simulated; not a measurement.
{"formula": "Mg7NiO8", "space_group": "P4/mmm", "property": "barrier to an ion's migration", "of": {"ion": "O", "charge": -2, "mechanism": "vacancy", "path": "the easiest"}, "method": {"name": "r²SCAN+U (U = 2.4 eV on Ni) in a supercell, on paths from nudged elastic bands in the learned potential PET-OMat", "program": "The DFT code, with UPET 0.3.1 and ASE 3.30 for the paths", "known_error": ""}, "notes": ["The barrier is the least energy, above the lowest form of one isolated vacancy, at which the hops that were found join into an endless path. The energy to make the vacancy, its binding to other defects, and zero-point motion are left out.", "The supercell has 64 atoms and repeats every 8.4 Å, with the crystal's lattice held. The vacancy is made by removing O²⁻, against a uniform background charge, so no polaron goes with it.", "The potential's own figures come from structures that the learned potential PET-OMat relaxed and DFT didn't. The potential was trained on PBE, and has no notion of charge.", "An element's sites are numbered in the order in which the structure lists them.", "The search follows a limited number of forms and hops, and can miss a lower path.", "Fixed settings of the search for hops, unless a run says otherwise: BFGS relaxes the defect's forms to 0.015 eV/Å or for 150 steps, whichever comes first. Each hop is first relaxed halfway along, in up to 5 of the roomiest ways past the atoms in between. Only hops that may bear on a barrier, and a few more, get a band, by one of those ways. Another way gets one only if its middle lies below that band's top, so a lower way can be missed. A band starts with 5 to 9 images between its ends, and has springs of 1 eV/Å² and the improved tangent. FIRE moves it to 0.3 eV/Å or for 25 steps, and then, with its top image climbing and looser limits for the others, to 0.04 eV/Å or for 80 steps. A band that passes a resting place is split there. A top image that hasn't settled is then moved on its own, by BFGS. A hop is given up if its ends relax to other places, if over 0.12 eV/Å is left on its top image, or if an atom jumps over 2.2 Å between images. In a larger cell BFGS relaxes each form and saddle to 0.01 eV/Å or for 110 steps, with a saddle kept from moving along its unstable mode, or along its band if none is found. It counts as lost there if its fastest atom's distance to one of its 4 nearest neighbours changes by over 0.3 Å. Any band still running 120 minutes into the search is stopped, and so is any relaxation at 180 minutes.", "Fixed settings of the denser bands in PET-OMat: up to 12 hops that still have no saddle, and may decide the easiest path or the barrier that was asked for, get such bands from two starts, and keep the lower. Those have 7 to 35 images between their ends, whatever number the run has set, and springs of 5 eV/Å². FIRE moves them whole for up to 250 steps, and only then do their top images climb, by BFGS. They are given up 220 minutes into the search, and in this potential the search's other two limits on time are 180 minutes longer than usual.", "Fixed settings of DFT's correction of a hop: it takes up to 10 quasi-Newton steps, which start from the potential's force constants and move no atom over 0.2 Å. They end once the next is predicted to change the energy by under 0.02 eV, or 0.06 after the last that is allowed, and that change is added. A saddle whose first forces reach 0.15 eV/Å (rms) is also tested by a step off it, if any step is left.", "The remaining notes are on the crystal's structure and ground state.", "In our tests on oxides of divalent Mn or Ni, the gap in r²SCAN with a U was mostly too narrow, by up to 1.8 eV.", "r²SCAN+U can choose the wrong magnetic order, or give one to a crystal that really has none."], "caution": "Some of these results are doubtful; see the notes after them.", "structure": {"cell": {"a": 4.203, "c": 8.399}, "sites": [["Mg", "1a", 0, 0, 0], ["Mg", "1b", 0, 0, 0.5], ["Mg", "1c", 0.5, 0.5, 0], ["Mg", "4i", 0, 0.5, 0.2513], ["Ni", "1d", 0.5, 0.5, 0.5], ["O", "2e", 0, 0.5, 0.5], ["O", "2f", 0, 0.5, 0], ["O", "2g", 0, 0, 0.2508], ["O", "2h", 0.5, 0.5, 0.2491]], "relaxed_in": "r²SCAN+U (U = 2.4 eV on Ni)", "starting_structure": "a calculated one, made by putting other elements into a structure from the Materials Project or the Crystallography Open Database and relaxing it with the learned potential PET-OMat"}, "values": {"barrier_eV": 2.56, "path_crosses_the_crystal": "in all three directions", "hops_calculated_in_DFT": [{"between": "O1 and O1", "length_Å": 2.97, "direction": "along ⟨110⟩", "saddle_above_the_lowest_form_eV": 2.56}], "energy_above_the_lowest_form_eV": {"O1": 0.0, "O4": 0.16}, "neighbours_of_the_moving_ion": {"at_the_limiting_saddle": "1 Ni at 1.78 Å and 1 Mg at 1.79 Å", "nearest_other_atom_there": "Mg at 2.57 Å", "nearest_Ni_there_had_they_not_moved": "1.51 Å", "nearest_Ni_when_it_is_on_its_lattice_site": "2 at 2.10 Å"}, "by_the_learned_potential_alone": {"barrier_without_size_correction_eV": 3.25, "energies_along_the_limiting_hop_without_size_correction_eV": [0.0, 0.75, 2.5, 3.25, 2.47, 0.75, 0.01], "limiting_hop_bows_by_Å": 0.0}}, "ground_state": {"method": "r²SCAN+U", "program": "dft", "energy_above_hull_meV_per_atom": 1, "magnetic_order": "antiferromagnetic"}, "notes_on_the_results": {"notes": ["As the potential relaxes it in this supercell, without DFT, the vacancy is lowest at O1. It is 0.43 eV higher at O4, 1.04 eV higher at O2 and 1.18 eV higher at O3.", "The barrier isn't corrected for the strain between the defect and its periodic copies, which is often worth 0.1 eV. The potential's correction, from a cell of 320 atoms (15.7 Å), wasn't applied, since the potential misses r²SCAN+U's energy for a form or saddle here by over 0.2 eV. With the larger cell's energies, the potential's own barrier would go from 3.25 to 3.15 eV. No elastic band was run there, and its forms and saddles were only relaxed again, so one of them may have turned into another. By a sum over point charges, the charge's interaction with its copies makes the barrier too high by about 0.9 eV divided by the static permittivity, which wasn't calculated.", "The supercell's net moment is 0.0 μB with the vacancy at rest, and 0.0 at the saddle. Each was started from one pattern of spins, and other states of the spins or orbitals, which weren't searched, could shift the barrier.", "On the potential's vacancy and saddle, r²SCAN+U found forces of 0.86 eV/Å (rms). Relaxing them in r²SCAN+U moved atoms by up to 0.28 Å. That took 5 steps for the vacancy and 2 steps for the saddle.", "Of 18 candidate hops, the potential has a finished band for 7. The search dropped 11 of the 18 beforehand, for lying over about 8 eV halfway or for sliding to another resting place. With no correction for the cell's size, it has the limiting hop's top at 3.25 eV. The lowest hops that this calculation left to the potential are one from O1 to O4, of 2.98 Å along ⟨201⟩, with its top at 3.81 eV; one from O4 to O2, of 2.97 Å along ⟨201⟩, at 3.81 eV; one from O1 to O3, of 2.97 Å along ⟨201⟩, at 4.19 eV.", "Joining hops into one network in all three directions takes 2.54 eV, by a calculation that rests partly on structures which only the potential relaxed. The barrier in three directions comes out the lower only by the two calculations' errors.", "The potential's own barrier is rough, as any over 3 eV is, since a potential learns few cells that are so squeezed. To the potential this lattice is squeezed, with a mean pressure of 5.7 GPa, which can shift its own values. PET-OMat learned the oxides and fluorides of Ni with a Hubbard U. PET-OMat takes no spins as input, and learned mostly from parallel ones.", "In the supercell the potential has 3.25 eV for the saddle that limits its own easiest path, and on the same structures, with no atom moved, a second potential, MACE-MPA-0, has 2.85 eV."]}, "run_times": {"this_property": ["The learned potential PET-OMat, relaxations and nudged elastic bands for a vacancy's hops, then single points of the smaller cell in MACE-MPA-0 (63 atoms, at least 7 paths, minima and saddles relaxed again with 319 atoms): 3.6 min on 16 vCPUs (AMD EPYC).", "The learned potential PET-OMat, finite-difference Hessian to precondition DFT's steps, 3 runs (63 atoms): 39 to 41 s each on 4 vCPUs (AMD EPYC), summing to 2.0 min.", "r²SCAN+U single point, 15 runs (63 atoms, 1 k-point, spin-polarised, charged cell): 20 to 36 s each on 4 vCPUs (AMD EPYC), summing to 6.7 min.", "Together these used 93 vCPU-minutes."]}}